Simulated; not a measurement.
{"formula": "KTcCl5", "space_group": "P-1", "property": "relaxed structure and formation energy", "method": {"name": "r²SCAN+rVV10", "program": "dft"}, "notes": ["The hull is built from a list of measured and predicted phases of these elements, in the same method. Most of those were relaxed by a learned potential and then loosely by DFT, which in a few left the potential's cell as it was.", "In our tests the cohesive energies of 22 transition metals missed by 0.4 eV per atom on average, and a compound carries its elements' errors in proportion.", "The density takes Tc's mass number as 98.", "A label such as Tc1 counts that element's sites, in the structure's order.", "The formation energy is relative to bcc K, hcp Tc and Cl₂ molecules.", "Our list of phases has no other structure of this formula, so none was compared.", "Technetium has no stable isotope, so this crystal is radioactive.", "Its gap is called direct or indirect in the zone of the magnetic cell, which is twice as large as the crystal's primitive cell and folds its bands.", "Without a U, the gap in r²SCAN+rVV10 of a compound with moments on an open d shell can be several times too narrow.", "r²SCAN+rVV10 can choose the wrong magnetic order, or give one to a crystal that really has none."], "values": {"formation_energy_eV_per_atom": -1.42, "energy_above_hull_meV_per_atom": 51, "cohesive_energy_eV_per_atom": 3.44, "band_gap_eV": 1.23, "gap_is_direct": true, "least_direct_gap_eV": 1.23, "density_g_per_cm3": 2.96, "volume_Å3_per_atom": 25.21, "magnetic_order": "antiferromagnetic", "kind_of_order_is_decided_in_this_method": true, "net_moment_μB_per_formula_unit": 0.0, "dimensions_of_bonding": 3, "is_polar": false, "nearest_neighbours_Å": {"Tc–Cl": 2.33, "K–Cl": 3.23}, "neighbours": {"K": "11 Cl at 3.23 to 3.58 Å", "Tc1 and Tc2": "6 Cl at 2.33 to 2.43 Å [TcCl₆ octahedron, angles 86 to 94°]", "Cl1": "2 Tc at 2.42 and 2.43 Å (135° apart) and 2 K at 3.36 and 3.54 Å", "Cl2, Cl3 and Cl5": "1 Tc at 2.33 Å and 2 K at 3.23 to 3.38 Å", "Cl4": "1 Tc at 2.34 Å and 3 K (1 at 3.38, 1 at 3.56 and 1 at 3.58 Å)"}, "lowest_mixture_of_other_formulas": [{"formula": "K2TcCl6", "space_group": "Fm-3m", "share_of_atoms": 0.643, "formation_energy_eV_per_atom": -1.712, "structure_is_from": "the Materials Project"}, {"formula": "TcCl4", "space_group": "Pbca", "share_of_atoms": 0.357, "formation_energy_eV_per_atom": -1.039, "structure_is_from": "the Materials Project"}], "energy_above_that_mixture_meV_per_atom": 51}, "structure": {"cell": {"a": 6.548, "b": 6.887, "c": 8.872, "alpha": 77.15, "beta": 69.12, "gamma": 72.16}, "sites": [["K", "2i", 0.1534, 0.5388, 0.7263], ["Tc", "1a", 0, 0, 0], ["Tc", "1f", 0.5, 0, 0.5], ["Cl", "2i", 0.1322, 0.0381, 0.7044], ["Cl", "2i", 0.2429, 0.176, 0.014], ["Cl", "2i", 0.2598, 0.6857, 0.0228], ["Cl", "2i", 0.3368, 0.3076, 0.3639], ["Cl", "2i", 0.3785, 0.8088, 0.3779]], "relaxed_in": "r²SCAN+rVV10", "before_relaxation": {"source": "a calculated one from the Alexandria database", "space_group": "C2/c", "cell": {"a": 14.016, "b": 7.426, "c": 9.33, "beta": 110.33}, "sites": [["K", "4e", 0, 0.4757, 0.25], ["Tc", "4a", 0, 0, 0], ["Cl", "4e", 0, 0.8988, 0.25], ["Cl", "8f", 0.1246, 0.2206, 0.5242], ["Cl", "8f", 0.1272, 0.2162, 0.1075]]}}, "notes_on_the_results": {"notes": ["DFT reaches this structure both by itself and after a learned potential has taken the relaxation's first steps. No distortion of lower symmetry was looked for, except any that an order of spins or orbitals brings, so the crystal may be unstable against one.", "The crystal's relaxation began in space group C2/c with 14 atoms in the primitive cell, and didn't keep that symmetry.", "Through its 6 Cl, each Tc shares corners with 2 Tc (Tc–Cl–Tc 135°). That count leaves out K."], "on_the_method": {"known_error": "On compounds with a large volume per atom in our tests, it missed measured formation enthalpies by 0.06 eV per atom and volumes by 1.7% on average. Its competing phases and elements may have used any of our builds. Put on one zero, their energies agreed within 0.13 meV per atom in nine of ten, but about one magnetic run in fifty ended in another state."}}, "run_times": {"relaxation_and_ground_state": ["The learned potential PET-MAD, first guess at the structure, which DFT may not use (14 atoms): 13 s on 4 vCPUs (AMD EPYC).", "r²SCAN+rVV10 single point, 29 runs (spin-polarised): from 5 s (14 atoms, 60 k-points, light settings) to 74 s (28 atoms, 60 k-points) on 16 vCPUs, summing to 8.3 min.", "r²SCAN+rVV10 single point, 3 runs (14 atoms, light settings): from 13 s (18 k-points) to 22 s (30 k-points, spin-polarised) on 4 vCPUs (Intel Xeon), summing to 54 s.", "r²SCAN+rVV10 relaxation, 8 runs (spin-polarised): from 7 s (14 atoms, 18 k-points, 2 steps) to 3.7 min (28 atoms, 60 k-points, 13 steps) on 16 vCPUs, summing to 6.1 min.", "r²SCAN+rVV10 single point with band energies, 2 runs (28 atoms, 60 k-points, spin-polarised): 45 s (bands at 28 k-points) and 62 s (bands at 65 k-points) on 16 vCPUs (Intel Xeon).", "Together these used 4.4 vCPU-hours."]}}